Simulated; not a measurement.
{"formula": "Rh2Pt6Zn", "space_group": "C2/m", "property": "magnetic ground state among collinear orders", "method": {"name": "r²SCAN", "program": "dft", "known_error": "On metals with no moment on V to Ni or in an f shell in our tests, it told rightly whether a magnet has a net moment or is an antiferromagnet in 4 of 7, gave moments to 7 of 18 that have no magnetic order, and made weak magnets' moments several times too large. Its competing phases and elements may have used any of our builds. Put on one zero, their energies agreed within 0.13 meV per atom in nine of ten, but about one magnetic run in fifty ended in another state."}, "notes": ["The moments are spins alone, and a site's is that within a sphere whose radius is about 0.4 of its atom's shortest bond.", "A label such as Pt1 counts that element's sites, in the structure's order.", "The values with spin–orbit coupling rest on a further run, with no atom moved and the spins started along c. All the others leave it out.", "The magnetic orders were compared without spin–orbit coupling, which is strong on Rh, and can change which is lowest.", "r²SCAN can give a metal moments that are too large, or that the real one lacks, and can choose the wrong order."], "caution": "Some of these results are doubtful; see the notes after them.", "structure": {"cell": {"a": 8.717, "b": 3.884, "c": 8.273, "beta": 108.28}, "sites": [["Rh", "4i", 0.3343, 0, 0.7795], ["Pt", "4i", 0.0012, 0, 0.6763], ["Pt", "4i", 0.3322, 0, 0.1069], ["Pt", "4i", 0.3343, 0, 0.4457], ["Zn", "2a", 0, 0, 0]], "relaxed_in": "r²SCAN", "starting_structure": "a calculated one from the Alexandria database"}, "values": {"magnetic_order": "ferromagnetic", "kind_of_order_is_decided_in_this_method": true, "net_moment_μB_per_formula_unit": 2.45, "magnetisation_T": 0.21, "site_moments_μB": {"Rh": 0.69, "Pt1": 0.21, "Pt2": 0.2, "Pt3": 0.16}, "spin_polarisation_at_fermi_level_percent": -2, "with_spin_orbit": {"sizes_of_spin_moments_μB": {"Rh": 0.59, "Pt": 0.17}, "net_spin_moment_μB_per_formula_unit": 2.12}, "without_it_on_the_same_k_points": {"sizes_of_spin_moments_μB": {"Rh": 0.7, "Pt": 0.2}, "net_spin_moment_μB_per_formula_unit": 2.49}, "list_of_orders": [{"order": "parallel spins", "energy_meV_per_magnetic_atom": 0}, {"order": "spins opposed in 1/3 of the Rh–Rh pairs at 3.88 Å and none at 4.80 Å (0.5 μB on Rh)", "energy_meV_per_magnetic_atom": 10.7}, {"order": "no moments", "energy_meV_per_magnetic_atom": 13.6}, {"order": "spins opposed in none of the Rh–Rh pairs at 3.88 Å and all at 4.80 Å (0.2 μB on Rh)", "energy_meV_per_magnetic_atom": 14.8}]}, "ground_state": {"method": "r²SCAN", "program": "dft", "energy_above_hull_meV_per_atom": 37}, "notes_on_the_results": {"notes": ["By their coarse meshes of k-points, the list's energies can be several meV off.", "The polarisation is averaged over about 0.1 eV, and is negative since it favours the minority spin.", "This is the lowest state found from 13 collinear starts. The list's distances and energies, per Rh, are from rougher runs with fewer k-points, on the structure relaxed from parallel spins. With the two compared states relaxed and with the full k-points, the best other state lies 10.2 meV per Rh higher."]}}